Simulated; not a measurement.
{"formula": "Na4Pd3O8", "space_group": "R-3m", "property": "refractive index and optical absorption", "method": {"name": "r²SCAN by independent particles, moved to HSE06's gap, without excitons, local fields, phonons or spin–orbit coupling", "program": "dft", "known_error": "In our tests on 54 crystals with direct gaps over 1.2 eV, it missed the refractive index measured below the gap by 3% on average, while Abbe numbers were about a quarter too high, and absorption near the edge was often only half the measured."}, "notes": ["If this gap lies between the filled and the empty d levels of Pd, excitations within that shell can absorb light far below it.", "The onsets share the error of HSE06's gap. We have no test on such crystals, and in our tests on nine compounds of Pd, Pt or Ir without moments, none an oxide, fluoride or chloride, HSE06 missed the measured gap by 0.3 eV on average, either way.", "Coordinates of k are in the reciprocal axes of the conventional cell.", "The remaining notes are on the crystal's structure and ground state.", "In our tests on compounds of Rh, Ir, Pd, Pt or Au with oxygen or a halogen, the gap in r²SCAN was typically 30 to 50% narrower than HSE06's, which may itself be too wide."], "caution": "Some of these results are doubtful; see the notes after them.", "values": {"refractive_index_at_long_wavelengths": 2.3, "electronic_permittivity": 5.3, "refractive_index_at_589_nm": 2.46, "refractive_index_at_589_nm_by_polarisation": {"across c": 2.56, "along c": 2.24}, "birefringence_at_long_wavelengths": 0.269, "birefringence_at_589_nm": 0.32, "abbe_number": null, "onset_of_direct_absorption_at_1_per_μm_eV": 2.69, "onset_above_band_gap_eV": 0.08, "onset_of_direct_absorption_at_10_per_μm_eV": 3.77, "direct_absorption_at_589_nm_per_μm": 0, "efficiency_of_an_ideal_solar_cell_0.5_μm_thick_by_direct_absorption_percent": 8.6}, "structure": {"cell": {"a": 6.114, "c": 17.065}, "sites": [["Na", "3a", 0, 0, 0], ["Na", "3b", 0, 0, 0.5], ["Na", "6c", 0, 0, 0.3544], ["Pd", "9d", 0.5, 0, 0.5], ["O", "6c", 0, 0, 0.2238], ["O", "18h", 0.1526, 0.8474, 0.1011]], "relaxed_in": "r²SCAN", "starting_structure": "a calculated one from the Alexandria database"}, "ground_state": {"method": "r²SCAN", "program": "dft", "energy_above_hull_meV_per_atom": 46, "magnetic_order": "none"}, "notes_on_the_results": {"notes": ["Every transition is moved up by 1.51 eV, which makes the least direct gap 2.62 eV, as in HSE06. That is also its band gap.", "The transition across r²SCAN's least direct gap, at a point near k = (0, 0.42, 1.07), is weak: its Kane energy 2|p|²/m is 0.01 eV, as a mean over polarisations (0.01 across c and 0.00 along c). The first transition at that point whose mean Kane energy is 1 eV or more lies 2.56 eV higher.", "Some polarisation reaches 1 per μm at 2.67 eV, and at 2.77 eV all of them do, a spread of 0.10 eV. By axis, it is first reached at 2.67 eV across c and 2.77 eV along c.", "Up to 10 eV, the mean ε₂, smoothed by 0.1 eV, has 7 peaks, of which the lowest in energy and the most prominent are 0.75 at 3.1 eV, 12 at 5.0 eV, 10 at 5.7 eV and 8.4 at 6.3 eV.", "The mean index rises by 0.1535 from 656 to 486 nm, for an Abbe number of 9.5, which doesn't count, since the crystal absorbs at or near those wavelengths.", "Sunlight (AM1.5G) offers 4.9 mA/cm² above the band gap of 2.62 eV, of which a film 500 nm thick on a mirror, with no reflection at its front, absorbs 4.1. With only the radiative loss of a perfect absorber with that gap, a film's efficiency would be 8.6%. That is as uncertain as the absorption near the edge.", "The shift exceeds the gap that it corrects, so the strength of the absorption near the edge is uncertain."]}, "run_times": {"this_property": ["HSE06 single point with band energies (15 atoms, 108 k-points, bands at 3 k-points): 49 s on 16 vCPUs (Intel Xeon).", "r²SCAN single point with independent-particle optics (15 atoms, 108 k-points, 126 bands, k·p interpolation between the k-points): 66 s on 4 vCPUs (Intel Xeon).", "r²SCAN single point with independent-particle optics (15 atoms, 108 k-points, 1 k-point for the optics, 35 empty bands): 16 s on 4 vCPUs (Intel Xeon).", "Together these used 19 vCPU-minutes."]}}